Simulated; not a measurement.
{"formula": "CaCuScS3", "space_group": "P2_1/m", "property": "relaxed structure and formation energy", "method": {"name": "r²SCAN", "program": "dft", "known_error": "On compounds other than oxides and halides in our tests, it missed measured formation enthalpies by 0.06 eV per atom and volumes by 1.6% on average. Its competing phases and elements may have used any of our builds. Put on one zero, their energies agreed within 0.13 meV per atom in nine of ten, but about one magnetic run in fifty ended in another state."}, "notes": ["A learned potential took the relaxation's first steps, and DFT finished it. No distortion of lower symmetry was looked for, except any that an order of spins or orbitals brings, so the crystal may be unstable against one.", "The hull is built from a list of measured and predicted phases of these elements, in the same method. Most of those were relaxed by a learned potential and then loosely by DFT, which in a few left the potential's cell as it was.", "In our tests the cohesive energies of 22 transition metals missed by 0.4 eV per atom on average, and a compound carries its elements' errors in proportion.", "A label such as S1 counts that element's sites, in the structure's order.", "r²SCAN puts Cu's and Ag's filled d levels too high, so such a compound's gap is typically 0.6 to 1.1 eV too narrow, and can close."], "caution": "Some of these results are doubtful; see the notes after them.", "structure": {"cell": {"a": 7.708, "b": 3.739, "c": 8.369, "beta": 104.06}, "sites": [["Ca", "2e", 0.195, 0.25, 0.2409], ["Cu", "2e", 0.087, 0.25, 0.5878], ["Sc", "2e", 0.6739, 0.25, 0.1661], ["S", "2e", 0.1019, 0.25, 0.8641], ["S", "2e", 0.5628, 0.25, 0.843], ["S", "2e", 0.764, 0.25, 0.4819]], "relaxed_in": "r²SCAN", "before_relaxation": {"source": "a calculated one from the Alexandria database", "space_group": "P2_1/m", "cell": {"a": 7.715, "b": 3.752, "c": 8.413, "beta": 104.07}, "sites": [["Ca", "2e", 0.195, 0.25, 0.2417], ["Cu", "2e", 0.0886, 0.25, 0.5894], ["Sc", "2e", 0.674, 0.25, 0.166], ["S", "2e", 0.1015, 0.25, 0.8652], ["S", "2e", 0.5632, 0.25, 0.8435], ["S", "2e", 0.762, 0.25, 0.4819]]}}, "values": {"formation_energy_eV_per_atom": -1.811, "energy_above_hull_meV_per_atom": 5, "cohesive_energy_eV_per_atom": 4.96, "band_gap_eV": 0.62, "gap_is_direct": false, "least_direct_gap_eV": 0.66, "density_g_per_cm3": 3.47, "volume_Å3_per_atom": 19.5, "magnetic_order": "none", "dimensions_of_bonding": 3, "is_polar": false, "nearest_neighbours_Å": {"Cu–S": 2.29, "Sc–S": 2.56, "Ca–S": 2.85}, "neighbours": {"Ca": "7 S at 2.85 to 3.06 Å", "Cu": "4 S (1 at 2.29, 2 at 2.34 and 1 at 2.43 Å), 2 Cu at 2.55 Å and 2 Sc at 3.05 Å [CuS₄ tetrahedron, angles 99 to 115°]", "Sc": "6 S (1 at 2.56, 4 at 2.60 and 1 at 2.63 Å) and 2 Cu at 3.05 Å [ScS₆ octahedron, angles 85 to 95°]", "S1": "1 Cu at 2.29 Å, 2 Sc at 2.60 Å and 3 Ca (2 at 2.92 and 1 at 3.06 Å)", "S2": "3 Sc (2 at 2.60 and 1 at 2.63 Å) and 2 Ca at 2.85 Å", "S3": "3 Cu (2 at 2.34 and 1 at 2.43 Å), 1 Sc at 2.56 Å and 2 Ca at 2.94 Å"}, "shortest_distances_of_other_pairs_Å": {"Ca–Cu": 3.21, "Ca–Ca": 3.74, "Sc–Sc": 3.74, "Ca–Sc": 3.89}, "lowest_mixture_of_other_formulas": [{"formula": "CuScS2", "space_group": "P3m1", "share_of_atoms": 0.667, "formation_energy_eV_per_atom": -1.493, "structure_is_from": "the Materials Project"}, {"formula": "CaS", "space_group": "Fm-3m", "share_of_atoms": 0.333, "formation_energy_eV_per_atom": -2.461, "structure_is_from": "the Materials Project"}], "energy_above_that_mixture_meV_per_atom": 5}, "notes_on_the_results": {"notes": ["With a gap as narrow as this crystal's, r²SCAN can put the wrong valley lowest, as it does in Ge.", "Through its 7 S, Ca shares faces with 2 Ca, edges with 2 Ca, 3 Cu and 4 Sc, and corners with 3 Cu and 6 Sc. Through its 4 S, Cu shares edges with 3 Ca, 2 Cu and 2 Sc, and corners with 3 Ca, 2 Cu (Cu–S–Cu 106°) and 1 Sc. Through its 6 S, Sc shares edges with 4 Ca, 2 Cu and 4 Sc, and corners with 6 Ca and 1 Cu.", "The formation energy is relative to fcc Ca, fcc Cu, hcp Sc (ferromagnetic in r²SCAN, unlike the real metal; the moments lower that metal by about 40 meV per Sc atom) and orthorhombic S₈.", "Another structure of this formula, one from OQMD in space group Pnma, lies 4 meV per atom below the crystal, which counts as a tie, and its volume is about 3% smaller.", "No moments survive from a start with parallel spins.", "The band gap is indirect, from Γ to the zone-boundary point k = (0, 0, 0.5). The least direct gap lies at the zone-boundary point k = (0, 0, 0.5). Here k is in the reciprocal axes of the conventional cell."]}, "run_times": {"relaxation_and_ground_state": ["The learned potential PET-MAD, first guess at the structure, which DFT may not use (12 atoms): 10 s on 4 vCPUs (AMD EPYC).", "r²SCAN single point, 3 runs (12 atoms): from 13 s (36 k-points, spin-polarised) to 25 s (192 k-points) on 4 vCPUs (AMD EPYC), summing to 59 s.", "r²SCAN relaxation (12 atoms, 80 k-points, 5 steps): 8 s on 16 vCPUs (AMD EPYC).", "r²SCAN single point with band energies (12 atoms, 100 k-points, bands at 163 k-points): 11 s on 16 vCPUs (AMD EPYC).", "r²SCAN single point with band energies (12 atoms, 100 k-points, bands at 33 k-points): 20 s on 4 vCPUs (AMD EPYC).", "Together these used 11 vCPU-minutes."]}}